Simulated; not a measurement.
{"formula": "BaLa2Se4", "space_group": "I-42d", "property": "second-order optical susceptibility", "method": {"name": "r²SCAN perturbation theory to third order, for the electrons at low frequency with the ions held, on the structure from r²SCAN+rVV10", "program": "The DFT code, with our own scripts for the figures over directions", "known_error": "In our tests on 17 crystals with gaps over 1.5 eV in r²SCAN, a main entry was typically 15% from the one measured with infrared light and at worst 3 times it, in NaNO₂, and small entries were far rougher."}, "notes": ["The response has local fields but no excitons, and keeps r²SCAN's own gap, which is about 2.2 eV on its k-mesh, though a mesh can miss the band edges.", "d is half of χ⁽²⁾, in Voigt's notation with x, y and z along a, b and c. Symmetry, and Kleinman's at low frequency, gives the entries that aren't listed, and all change sign in the inverted crystal.", "A powder's d is Kurtz and Perry's root mean square over orientations, which ignores phase matching. The largest d is a size, without its sign.", "Miller's ratio is the powder's d over the cube of the mean linear susceptibility.", "A direction in square brackets is a lattice vector's.", "The remaining notes are on the crystal's structure and ground state.", "The gap in r²SCAN+rVV10 is typically 20 to 30% too narrow, by our tests."], "structure": {"cell": {"a": 9.277, "c": 9.211}, "sites": [["Ba", "4a", 0, 0, 0], ["La", "8d", 0.373, 0.25, 0.125], ["Se", "16e", 0.0775, 0.1694, 0.3107]], "relaxed_in": "r²SCAN+rVV10", "starting_structure": "a calculated one from the Materials Project"}, "values": {"powder_d_pm_per_V": 6.25, "largest_d_with_pump_and_harmonic_polarised_alike_pm_per_V": 8.54, "light_polarised_for_that_d": "along [111]", "d_pm_per_V": {"d14": 7.39}, "refractive_indices_for_light_polarised": {"across c": 2.742, "along c": 2.702}, "miller_ratio_pm_per_V": 0.023}, "ground_state": {"method": "r²SCAN+rVV10", "program": "dft", "energy_above_hull_meV_per_atom": 0, "magnetic_order": "none"}, "run_times": {"this_property": ["r²SCAN DFPT Raman tensors and χ⁽²⁾ with their ground state (14 atoms, 3×3×3 k-mesh, further k-points of its own for the field's response): 5.8 min on 16 vCPUs (AMD EPYC)."]}}